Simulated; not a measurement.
{"formula": "Mg3Pd12Zn", "space_group": "P4/mmm", "property": "optical response and colour of a metal", "method": {"name": "r²SCAN", "program": "dft", "known_error": "In our tests on 21 metals, its reflectance near 633 nm missed the measured one by 4 percentage points in the median, but by 19 to 28 in copper, TiN and AuAl₂, and in an earlier test by 38 in VN."}, "notes": ["The spectrum is that of independent particles, without local fields or spin–orbit coupling. The free electrons' damping isn't calculated, but taken as 0.1 eV. The transitions between bands are smeared by 0.1 eV, and their lifetimes, which would smooth peaks and dips, are left out.", "A reflectance is a flat surface's at normal incidence, and the colour is that of its mirror reflection in daylight. They and ε are means over polarisations. The film is free-standing and has that mean ε, and the sunlight is AM1.5G. The sphere is far smaller than the wavelength, and a value for a range is a mean over photon energy. The dip is the lowest clear local minimum from 390 to 750 nm, and its place is only rough.", "The lowest plasmon is taken as the first energy at which ε₁ rises through zero with an ε₂ under 2, or under 5 if that zero is sharp."], "structure": {"cell": {"a": 3.917, "c": 15.667}, "sites": [["Mg", "1a", 0, 0, 0], ["Mg", "2g", 0, 0, 0.2527], ["Pd", "1c", 0.5, 0.5, 0], ["Pd", "1d", 0.5, 0.5, 0.5], ["Pd", "2h", 0.5, 0.5, 0.252], ["Pd", "4i", 0, 0.5, 0.1262], ["Pd", "4i", 0, 0.5, 0.3788], ["Zn", "1b", 0, 0, 0.5]], "relaxed_in": "r²SCAN", "starting_structure": "a calculated one from the Alexandria database"}, "values": {"unscreened_plasma_energy_of_free_electrons_eV": 5.25, "least_unscreened_plasma_energy_over_polarisations_eV": 5.16, "polarisation_of_plasmon_and_onset": "none, as they are those of the mean ε", "lowest_plasmon_eV": null, "interband_onset_eV": null, "reflectance_percent": {"450 nm": 62, "550 nm": 59, "633 nm": 58, "650 nm": 59}, "permittivity_at_633_nm": {"ε1": -5.5, "ε2": 17}, "dip_in_reflectance": {"wavelength_nm": 500, "reflectance_percent": 58}, "interband_ε2": {"0.5 eV": 84, "0.75 eV": 52, "1 eV": 24, "1.25 eV": 17, "1.5 eV": 17, "2 eV": 17, "3 eV": 10, "5 eV": 4.5}, "plasmonic_quality_−ε1/ε2_at_633_nm": 0.33, "colour_CIELAB": {"L*": 81, "a*": 1, "b*": -2, "C*": 2}, "sunlight_absorbed_by_an_opaque_piece_percent": 31, "daylight_through_a_10_nm_film_percent": 25, "width_of_hyperbolic_range_eV": 0.0, "absorption_of_a_small_sphere_in_water_um2_per_um3": {"400 to 700 nm": 17, "700 to 1350 nm": 5.2}, "mean_interband_ε2_from_800_to_2500_nm": 34}, "ground_state": {"method": "r²SCAN", "program": "dft", "energy_above_hull_meV_per_atom": 22, "magnetic_order": "none"}, "notes_on_the_results": {"notes": ["The free electrons' plasma energy is 5.25 eV (5.3 across c and 5.2 along c). The mean ε₁ first rises through zero at 7.32 eV, but with an ε₂ of 2.4 that is too damped to count as a plasmon. With such a loss a zero counts only if its width is under a fifth of its energy, and this one's width is 4.99 eV. The mean ε has no plasmon up to 24 eV.", "Up to 8 eV, the mean ε₂ of the transitions between bands has a local peak of 7.2 at 4.4 eV. It is already over 1 at 0.3 eV, the lowest energy that is looked at, so no onset is given.", "Between 0.5 and 5 eV, a small sphere of it in water absorbs with its most prominent peak at 3.96 eV, where its cross-section for each volume is 72 μm² per μm³ and ε is −2.3 + 5.7i. By 5 eV that cross-section has risen further, to 114. The sphere's plasmon needs ε₁ near −3.5 and a small ε₂."]}, "run_times": {"this_property": ["r²SCAN single point with independent-particle optics (16 atoms, 256 k-points, 128-point k-mesh for the optics, 266 bands, k·p interpolation between the k-points): 5.7 min on 4 vCPUs (Intel Xeon)."]}}